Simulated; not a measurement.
{"formula": "Li2HfO3", "space_group": "C2/c", "property": "Seebeck coefficient against doping and temperature", "of": {"carriers": "holes"}, "method": {"name": "Boltzmann equation at a constant relaxation time, on r²SCAN's bands with spin–orbit coupling", "program": "The DFT code and BoltzTraP2 26.3.1", "known_error": "In our only tests with gaps over 1 eV in r²SCAN, on three oxides and TiCoSb, whose gaps reach 2.2 eV, it fell short of all 14 measured coefficients, typically by a third."}, "notes": ["BoltzTraP2 interpolated the bands from 318 k-points that symmetry leaves distinct, and misses further points near the edges by about 2 meV.", "Each mass is that of one parabolic band with as many holes and the same conductivity or Seebeck coefficient.", "The values without an axis are for grains of all orientations side by side. In so low a symmetry the axes are the conductivity's principal ones, which are found anew at each doping and temperature.", "While one sign of carrier conducts, the coefficient depends on how the relaxation time changes with energy, and not on its length. The second set of values has scattering in proportion to the density of states, which in doped crystals missed measurements by more, nearly always falling short, and sometimes had the wrong sign.", "Doping only moves the Fermi level in the static crystal's bands, which is crude at 10²¹ per cm³. Phonon drag and polarons are left out, and whether the crystal can be so doped or so heated isn't calculated.", "The remaining notes are on the crystal's structure and ground state.", "The gap in r²SCAN is typically 20 to 30% too narrow, by our tests."], "caution": "Some of these results are doubtful; see the notes after them.", "structure": {"cell": {"a": 5.363, "b": 8.967, "c": 5.359, "beta": 112.29}, "sites": [["Li", "4e", 0, 0.2407, 0.25], ["Li", "4e", 0, 0.9249, 0.25], ["Hf", "4e", 0, 0.5913, 0.25], ["O", "4c", 0.25, 0.25, 0], ["O", "8f", 0.2298, 0.4243, 0.5135]], "relaxed_in": "r²SCAN", "starting_structure": "a calculated one from the Materials Cloud three-dimensional crystals database, as copied in the data set Massive Atomic Diversity"}, "values": {"net_doping_per_cm3": [1e+18, 1e+19, 1e+20, 1e+21], "seebeck_coefficient_microvolt_per_K": {"300 K": [596, 400, 223, 128], "600 K": [769, 571, 378, 211], "900 K": [846, 648, 451, 262]}, "seebeck_coefficient_with_scattering_by_density_of_states_microvolt_per_K": {"300 K": [496, 300, 122, 20], "600 K": [630, 432, 239, 82], "900 K": [718, 520, 324, 145]}, "seebeck_coefficient_by_axis_microvolt_per_K": {"best conducting": {"300 K": [573, 377, 198, 124], "600 K": [752, 554, 365, 222], "900 K": [852, 654, 457, 270]}, "second": {"300 K": [623, 428, 251, 126], "600 K": [783, 585, 387, 195], "900 K": [831, 633, 436, 246]}, "third": {"300 K": [619, 423, 245, 135], "600 K": [780, 582, 387, 212], "900 K": [854, 656, 459, 269]}}, "conductivity_over_relaxation_time_1e18_per_ohm_m_s": {"300 K": [0.014, 0.13, 1.2, 9.5], "600 K": [0.0093, 0.093, 0.91, 8.1], "900 K": [0.007, 0.07, 0.7, 6.5]}, "conductivity_over_relaxation_time_by_axis_1e18_per_ohm_m_s": {"best conducting": {"300 K": [0.022, 0.21, 1.9, 11], "600 K": [0.012, 0.12, 1.2, 10], "900 K": [0.009, 0.09, 0.89, 8.6]}, "second": {"300 K": [0.01, 0.1, 1.0, 9.5], "600 K": [0.009, 0.09, 0.89, 7.7], "900 K": [0.0067, 0.067, 0.66, 6.0]}, "third": {"300 K": [0.0085, 0.084, 0.82, 7.6], "600 K": [0.0068, 0.068, 0.67, 6.2], "900 K": [0.0053, 0.053, 0.53, 5.0]}}, "fermi_level_below_the_valence_band_top_eV": {"300 K": [-0.11, -0.05, 0.02, 0.12], "600 K": [-0.31, -0.19, -0.07, 0.07], "900 K": [-0.54, -0.36, -0.18, 0.0]}, "conductivity_mass_in_electron_masses": {"300 K": [2.1, 2.1, 2.3, 3.0], "600 K": [3.0, 3.0, 3.1, 3.5], "900 K": [4.0, 4.0, 4.1, 4.3]}, "seebeck_mass_in_electron_masses": {"300 K": [2.2, 2.2, 2.5, 4.9], "600 K": [4.2, 4.2, 4.4, 5.3], "900 K": [5.1, 5.1, 5.2, 5.4]}, "highest_power_factor_over_relaxation_time_1e10_W_per_m_K2_s": {"300 K": 16, "600 K": 36, "900 K": 45}, "doping_at_that_power_factor_per_cm3": {"300 K": 1e+21, "600 K": 1e+21, "900 K": 1e+21}, "seebeck_coefficient_at_that_power_factor_microvolt_per_K": {"300 K": 128, "600 K": 211, "900 K": 262}, "gap_of_these_bands_eV": 4.91}, "ground_state": {"method": "r²SCAN", "program": "dft", "energy_above_hull_meV_per_atom": 0, "magnetic_order": "none"}, "notes_on_the_results": {"notes": ["The bands have a gap of 4.91 eV, against a gap of 4.93 eV without spin–orbit coupling.", "Within 0.3 eV of their top, the valence bands have maxima at Γ (one valley), at Γ (one valley, 0.10 eV lower), at the zone-boundary point k = (0, 1, 0) (one valley, 0.12 eV lower) and at Γ (one valley, 0.21 eV lower). Here k is in the reciprocal axes of the conventional cell. Valleys with a barrier of under 15 meV between them count as one.", "The highest power factor is sought among the dopings of 10¹⁷ to 10²¹ per cm³ that give the coefficient the carriers' own sign, and leave the Fermi level within 0.5 eV of the gap. At 300, 600 and 900 K it is still rising at one of those limits."]}, "run_times": {"this_property": ["r²SCAN+SOC single point with band energies, 3 runs (12 atoms, 84 k-points): from 9 s (bands at 5 k-points) to 30 s (bands at 100 k-points) on 16 vCPUs, summing to 63 s.", "BoltzTraP2, band interpolation and Boltzmann transport (12 atoms, 10 bands, 318 irreducible k-points): 10 s on 4 vCPUs (AMD EPYC).", "BoltzTraP2, band interpolation and search for valleys (12 atoms, 10 bands, 318 irreducible k-points): 6 s on 4 vCPUs (AMD EPYC).", "Together these used 18 vCPU-minutes."]}}